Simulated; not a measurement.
{"formula": "CeRu2Si2", "space_group": "I4/mmm", "property": "relaxed structure and ground state", "method": {"name": "PBE+D3", "program": "dft", "in_general": "The crystal is relaxed with density functional theory in a plane-wave PAW code, using PBE+D3, with spin. That is PBE, a GGA functional, with the D3(BJ) correction for dispersion forces. DFT starts from a learned potential's guess (PET-MAD or PET-OMat) where that lies near the starting structure, and from the starting structure too where the guess goes far. A few collinear magnetic orders are tried wherever a moment survives, and the relaxation keeps the starting symmetry unless such an order lowers it. All this is at 0 K, for perfectly ordered crystals, without zero-point energy, spin–orbit coupling or a Hubbard U."}, "notes": ["Ce's 4f electrons are in the valence. Functionals often place such levels poorly, and we haven't tested PBE+D3 on them."], "structure": {"cell": {"a": 4.158, "c": 9.576}, "sites": [["Ce", "2a", 0, 0, 0], ["Ru", "4d", 0, 0.5, 0.25], ["Si", "4e", 0, 0, 0.3697]], "relaxed_in": "PBE+D3", "starting_structure": "a measured one from the Crystallography Open Database", "before_relaxation": {"space_group": "I4/mmm", "cell": {"a": 4.185, "c": 9.794}, "sites": [["Ce", "2a", 0, 0, 0], ["Ru", "4d", 0, 0.5, 0.25], ["Si", "4e", 0, 0, 0.3684]]}}, "values": {"volume_Å3_per_atom": 16.56, "density_g_per_cm3": 7.99, "formation_energy_eV_per_atom": -0.881, "band_gap_eV": 0.0, "magnetic_order": "antiferromagnetic", "net_spin_moment_μB_per_formula_unit": 0.0, "largest_atomic_spin_moment_μB": 0.34}, "measured": ["Measured at an unlisted temperature: a = 4.185 Å and c = 9.794 Å (Lejay et al., Journal of Crystal Growth 130, 238, 1993; COD 1527725). The relaxed volume is 3.5% smaller. In the measured cell, the relaxed fractional coordinates put every atom within 0.02 Å of its measured place."], "notes_on_the_results": {"notes": ["Relaxed CeRu₂Si₂: space group I4/mmm, 5 atoms in the primitive cell, 16.56 Å³ per atom, 7.99 g/cm³", "Neighbours: Ce has 8 Ru at 3.17 Å and 8 Si at 3.19 Å [2 more Si at 3.54 Å]. Ru has 4 Si at 2.37 Å, 4 Ru at 2.94 Å and 4 Ce at 3.17 Å. Si has 4 Ru at 2.37 Å, 1 Si at 2.49 Å and 4 Ce at 3.19 Å [1 more Ce at 3.54 Å].", "Formation energy: −0.881 eV per atom, from fcc Ce (space group Fm-3m), hcp Ru (space group P6_3/mmc) and Si (space group Fd-3m).", "Magnetism: undecided, since the lowest states are too close to rank with confidence. One has a net moment of 0.4 μB per formula unit, and the results here are for another, which is antiferromagnetic, with no net moment. Spins are parallel out to 4.16 Å, and opposed in all of the Ce–Ce pairs at 5.62 Å and in none at 5.88 Å. The spins form alternating (001) layers, 4.8 Å apart. The moments within atomic spheres, whose radii are about 0.4 of each atom's shortest bond and so grow with it, are Ce ±0.34 μB. DFT often gives a metal weak moments that the real one lacks, so these may not be real.", "This is the lowest state found from five collinear starts. On the structure relaxed from parallel spins, rougher runs with fewer k-points give the states these energies in meV per Ce, by the share of Ce–Ce pairs that are opposed: this order (none at 4.16 Å and all at 5.62 Å), −2.5; parallel, 0; no moments, +1.6; half at 4.16 Å and half at 5.62 Å (0.2 μB on Ce), +2.6. With the full k-points, and relaxed only where that promised a gain, this state lies 2.7 meV per Ce below parallel spins. Relaxing this order promised next to no gain, so its structure is the one to which the parallel start relaxed.", "Band gap (PBE+D3): none, so it is a metal. The density of states at the Fermi level, averaged over about 0.1 eV, is 0.98 per eV per atom."]}, "run_times": {"this_calculation": ["PBE+D3 single point, 26 runs: from 2 s (5 atoms, 392 k-points, light settings) to 92 s (10 atoms, 576 k-points, spin-polarised) on 4 vCPUs, summing to 9.7 min.", "PBE+D3 single point, 3 runs (spin-polarised): from 32 s (5 atoms, 1,152 k-points) to 69 s (10 atoms, 576 k-points) on 16 vCPUs (AMD EPYC), summing to 2.6 min.", "PBE+D3 relaxation, 2 runs (5 atoms, 512 k-points, spin-polarised, 6 steps): 37 to 63 s each on 4 vCPUs (AMD EPYC).", "PBE+D3 single point with band energies, 2 runs (10 atoms, 576 k-points, bands at 144 k-points, spin-polarised): 24 to 46 s each on 16 vCPUs (AMD EPYC).", "s-dftd3, D3 dispersion energies at several volumes (5 atoms): 1 s on 4 vCPUs (AMD EPYC).", "Together these used 1.8 vCPU-hours."]}}